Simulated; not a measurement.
{"film": "amorphous In–Ga–Zn oxide (In:Ga:Zn = 2:2:1)", "defect": "one added H", "method": "Plane-wave PAW DFT in VASP 6.6.1, with the potentials In_d, Ga_d_GW, Zn, O and H, at 450 eV, in a periodic amorphous cell of about 72 metal atoms, made self-consistent at the one k-point (¼, ¼, ¼). Each run begins with a rough one in PBEsol, which in a charged cell gives a BRMIX warning, as it starts from neutral atoms. Every run is a single point at a structure that r²SCAN relaxed in our DFT code, in a cell that a learned potential had quenched. A defect's structure is a minimum from a search about one site. It needn't be the lowest there, nor its charge the stable one. The cell has one defect for about 100 O, and a uniform background cancels any charge. Its O are matched to the perfect film's by the least movement, which also names any vacant site, and a distance from the defect is from the nearest of that site and its H. r²SCAN and LAK are meta-GGAs, and HSE06 is a screened hybrid. A quadrupole coupling, as NMR sees it, is C_Q = eQV_zz/h, where V_zz is the largest principal value in size of the electric field gradient at the nucleus, with the atoms at rest and no spin. η is that tensor's asymmetry, from 0 to 1, and near 1 the sign of C_Q means little. Q is 2.85783 for ²H, −25.58 for ¹⁷O, 772 for ¹¹⁵In, 107 for ⁷¹Ga and 122 for ⁶⁷Zn, in mb (Pyykkö, Mol. Phys. 116, 1328, 2018), the last good to 8%. The cores are frozen, so their polarisation is left out. The atoms described are any H, any hydroxyl's O, the nearest metal to any H on metal and, where electrons are trapped, the nearby metal or pair of metals whose spheres gain most s electrons in r²SCAN. Beside an H, those must also match the metals that hold the electrons in our DFT code. If that leaves no O or no metal, the most changed one is added, which is that within 4 Å whose 1s level the defect moves most, up or down. In, Ga and Zn count as bonded to O within 2.65, 2.35 and 2.5 Å, and to H within 2.45, 2.2 and 2.25, and H to O within 1.3.", "film's_making": "The film is modelled by 8 cubic, periodic and stoichiometric cells of 168 atoms, with no surface and no hydrogen of their own. A learned potential cooled each from a melt, at 10 K/ps from 1,900 to 700 K, at no pressure. r²SCAN relaxed the cells to zero pressure, though a cube keeps a shear stress of about 1 GPa, and aged them: it put a vacancy (neutral, and +2) or a proton at each O, or a hydride beside each metal atom, relaxed, undid that and relaxed again, and kept any form that was over 0.04 eV lower with no O–O or metal–metal bond. A wider search can still find lower ones. A sputtered or ALD film isn't made so, and its structure may differ.", "known_errors": "Against PySCF's r²SCAN with all electrons in 11 small molecules, the gradients at In, Ga and Zn were on average 10 to 12% too small with the usual potentials, and 2 to 4% with semicore ones, which free the next s and p shells. With either they were about 4% too small at O, and 3% too large at H. In four cells of amorphous InGaZnO₄, semicore potentials raised In's by 10%, Ga's by 9% and Zn's by 4%. No value here is corrected for that. In five defects' cells with the usual potentials, a cutoff of 600 eV or four k-points moved an element's in r²SCAN by under 1% on average. No larger cell was tried, and no second code has repeated a film.", "lab_check": "Against seven measured couplings of Zn, Ga and O in crystalline oxides and hydroxides, r²SCAN's median miss was 20%, which misses our bar of 15%, LAK's 20% and HSE06's 18%. r²SCAN's were 20 to 26% too small at three Ga, 43% at the one Zn, and up to 17% too large at three O. With semicore potentials, which we tried afterwards, its median miss was 18%. We found none at In or H, or in a film.", "series": "Quadrupole couplings: added H atoms in amorphous In–Ga–Zn oxide (In:Ga:Zn = 2:2:1)", "cell": {"name": "cell 4, site 126", "atoms_with_no_defect": "In28 Ga28 Zn14 O98", "side_Å": 13.07, "film's_density_g/cm³": 5.88}, "charge": "+1", "hydrogen_is": "a hydroxyl", "atoms_within_4_Å_of_the_defect_or_described_below,_by_their_numbers_in_this_cell,_xyz_in_Å": "H 168: 0.00 0.00 0.00; O 141: -0.85 0.01 -0.49; O 75: 1.72 -0.48 1.13; Ga 55: -0.98 -1.76 -1.46; Zn 68: -1.34 1.90 -1.16; In 8: -2.43 -0.13 1.42; In 1: 2.16 -1.79 -0.40; O 156: -0.78 -0.09 2.81; O 83: -1.87 -2.27 0.46; In 13: 2.27 1.58 1.26; O 126: 0.45 -2.83 -1.01; Zn 56: 0.78 -1.38 2.71; O 113: 2.48 1.82 -0.81; O 166: -2.33 2.36 0.48; O 118: 0.65 2.89 1.58; O 120: -0.48 -1.08 -3.19; O 71: 2.63 -0.94 -2.17; Zn 69: -0.01 1.69 3.21; O 104: -0.23 3.01 -2.20; O 160: 0.78 -3.23 1.90; O 112: -3.84 -0.41 -0.11; Ga 39: -0.95 -3.57 1.34; O 151: -2.81 1.46 -2.42", "nuclei": [{"nucleus": "²H of atom 168", "is": "a hydroxyl's H", "neighbours_(and_how_many_O_each_metal_has)": "nearest O at 0.979 and 2.12 Å; its O has Ga at 2.02 Å (5 O), Zn at 2.07 Å (4 O), In at 2.48 Å (6 O)", "C_Q_MHz": {"r²SCAN": 0.258, "LAK": 0.258, "HSE06": 0.259}, "η": {"r²SCAN": 0.07, "LAK": 0.07, "HSE06": 0.07}}, {"nucleus": "¹⁷O of atom 141", "is": "a hydroxyl's O", "neighbours_(and_how_many_O_each_metal_has)": "Ga at 2.02 Å (5 O), Zn at 2.07 Å (4 O), In at 2.48 Å (6 O); H at 0.979 Å", "from_the_defect_Å": 0.98, "in_the_perfect_film": "Ga at 1.87 Å (5 O), Zn at 1.94 Å (4 O), In at 2.19 Å (6 O)", "moved_from_there_Å": 0.18, "in_the_perfect_film_in_r²SCAN": {"C_Q_MHz": 4.29, "η": 0.79}, "C_Q_MHz": {"r²SCAN": -5.77, "LAK": -6.04, "HSE06": -5.79}, "η": {"r²SCAN": 0.79, "LAK": 0.71, "HSE06": 0.81}}, {"nucleus": "⁷¹Ga of atom 55", "is": "the most changed metal within 4 Å", "neighbours": "O at 1.84, 1.92, 1.95, 2.02 and 2.17 Å; nearest metal Zn at 3.08 Å", "from_the_defect_Å": 2.49, "in_the_perfect_film": "O at 1.86, 1.87, 1.93, 1.98 and 2.28 Å; nearest metal Zn at 2.99 Å", "moved_from_there_Å": 0.1, "in_the_perfect_film_in_r²SCAN": {"C_Q_MHz": 14.3, "η": 0.68}, "C_Q_MHz": {"r²SCAN": -16.3, "LAK": -16.5, "HSE06": -17.1}, "η": {"r²SCAN": 0.99, "LAK": 0.98, "HSE06": 0.97}}], "other_atoms_within_4_Å": {"columns": "the atom (and its neighbours), its distance from the defect in Å, C_Q in MHz in the perfect film in r²SCAN, the same here in r²SCAN, LAK and HSE06, and η here in r²SCAN", "rows": ["O 75 (In2Zn) 2.12 5.21 4.44 3.96 4.72 0.85", "Zn 68 (4 O) 2.60 -20.5 -19.2 -19.5 -20.2 0.38", "In 8 (6 O) 2.81 286 -268 -268 -285 0.74", "In 1 (4 O) 2.84 241 221 218 237 0.42", "O 156 (InGaZn2) 2.92 1.78 2.20 2.09 2.29 0.71", "O 83 (In2Ga2) 2.98 -3.71 -3.32 -3.19 -3.41 0.28", "In 13 (5 O) 3.04 123 -111 -110 -117 0.95", "O 126 (In2Ga) 3.04 5.67 5.62 5.27 5.82 0.67", "Zn 56 (5 O) 3.14 5.8 8.6 8.8 8.7 0.26", "O 113 (InGaZn) 3.18 4.72 4.54 4.18 4.71 0.24", "O 166 (GaZn2) 3.35 4.05 3.40 3.16 3.53 0.71", "O 118 (In2Zn2) 3.36 3.44 3.35 3.10 3.55 0.58", "O 120 (In2Ga) 3.40 5.01 4.97 4.51 5.26 0.51", "O 71 (In2Zn) 3.54 4.73 4.80 4.32 5.06 0.78", "Zn 69 (5 O) 3.62 18.0 17.7 18.2 18.1 0.29", "O 104 (In2Zn) 3.74 5.88 5.75 5.34 6.02 0.39", "O 160 (Ga2Zn) 3.83 4.07 4.03 3.84 4.17 0.73", "O 112 (In3Zn) 3.86 -1.88 -2.56 -2.37 -2.77 0.74", "Ga 39 (4 O) 3.93 -16.6 -14.5 -14.7 -15.1 0.71", "O 151 (GaZn3) 3.99 -2.32 -1.95 -1.90 -2.02 0.46"]}, "run_times": ["r²SCAN ground state, with core levels and field gradients, in VASP, 2 runs (168 to 169 atoms): 626 to 670 s each on 16 vCPUs (AMD EPYC).", "LAK ground state, with core levels and field gradients, in VASP (169 atoms): 968 s on 16 vCPUs (AMD EPYC).", "HSE06 ground state, with core levels and field gradients, in VASP (169 atoms): 3,086 s on 16 vCPUs (AMD EPYC)."]}